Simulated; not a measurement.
{"formula": "La2Fe", "space_group": "Pnma", "property": "magnetic ordering temperature, exchange couplings and magnons", "method": {"name": "r²SCAN linear response, with a classical Monte Carlo", "program": "The DFT code and UppASD 6.0.2"}, "notes": ["These values belong to the calculated collinear order, which may well not be the real one, and another order would have others.", "The spins are turned slightly, with all the electrons free to relax, and the energy is mapped on E = −Σ J e·e over pairs of unit vectors, so a positive J favours parallel spins.", "The Curie–Weiss temperature is much rougher than an ordering temperature, and can have the wrong sign where couplings compete.", "A coupling's neighbours are the number of such pairs that an atom of its first site has, on average.", "An element's sites are numbered as they come in the structure.", "The remaining notes are on the crystal's structure and ground state.", "r²SCAN can give a metal moments that are too large, or that the real one lacks, and can choose the wrong order."], "caution": "Some of these results are doubtful; see the notes after them.", "structure": {"cell": {"a": 7.543, "b": 5.175, "c": 8.672}, "sites": [["La", "4c", 0.0289, 0.25, 0.1644], ["La", "4c", 0.1317, 0.25, 0.6026], ["Fe", "4c", 0.2556, 0.25, 0.9088]], "relaxed_in": "r²SCAN", "starting_structure": "a calculated one from the Alexandria database"}, "values": {"neel_temperature_K": 238, "mean_field_temperature_K": 312, "curie_weiss_temperature_K": -330, "model_keeps_the_order": true, "magnon_bandwidth_meV": 101, "fastest_magnon_speed_km_per_s": 53, "slowest_magnon_speed_km_per_s": 33, "mean_spins_with_what_they_induce_μB": {"Fe": 1.82}, "chief_couplings": [{"pair": "Fe–Fe", "distance_Å": 4.67, "neighbours": 2, "spins": "opposed", "J_meV": -18.9}, {"pair": "Fe–Fe", "distance_Å": 4.77, "neighbours": 2, "spins": "opposed", "J_meV": -5.1}, {"pair": "Fe–Fe", "distance_Å": 4.91, "neighbours": 2, "spins": "opposed", "J_meV": -3.2}, {"pair": "Fe–Fe", "distance_Å": 5.17, "neighbours": 2, "spins": "parallel", "J_meV": 2.9}, {"pair": "Fe–Fe", "distance_Å": 6.97, "neighbours": 4, "spins": "opposed", "J_meV": -4.9}, {"pair": "Fe–Fe", "distance_Å": 7.02, "neighbours": 2, "spins": "opposed", "J_meV": -5.3}]}, "ground_state": {"method": "r²SCAN", "program": "dft", "energy_above_hull_meV_per_atom": null, "magnetic_order": "antiferromagnetic"}, "notes_on_the_results": {"notes": ["In this calculation it is a metal. The moments on La1 (0.19 μB) and La2 (0.17 μB) count as induced, and not as spins. Induced moments are by Hirshfeld's partitioning.", "All of one atom's couplings add up to: Fe +80.6 meV. In such a sum each counts as positive where it favours this order. The model fades them out between 12 and 24 Å, and each sum is of the faded ones, though the chief couplings are given whole. In the model, parallel spins lie 83 meV per spin above this order, with the structure held.", "In the model this order is stable against every small turn, so no spiral, canting or other order lies lower.", "The magnons are from linear spin-wave theory without anisotropy. The higher magnons would be broadened by the electrons' spin flips.", "The response is on a k-mesh of 350 points, with a smearing of 0.1 eV.", "A metal's distant couplings converge slowly. In our test on 142 metals of up to 16 atoms, by the force theorem, a k-mesh 1.5 times as fine, with the couplings faded out by 36 Å, changed the mean-field temperature by a median 1%. It changed those stiffnesses and magnon speeds that we would give as values by a median 3%, and one in ten by over 14%, and it reversed the order's stability against small turns in 9 of the metals.", "The remaining notes are on the crystal's structure and ground state.", "The energy above the hull isn't given, since it didn't pass our checks."]}, "run_times": {"this_property": ["r²SCAN single point (12 atoms, 54 k-points, spin-polarised, light settings): 85 s on 4 vCPUs (Intel Xeon).", "r²SCAN single point with exchange couplings (12 atoms, 350 k-points, spin-polarised): 14 min on 60 vCPUs (Intel Xeon).", "UppASD, classical Heisenberg Monte Carlo temperature scan with the model's ground state and spin waves (4 spins and 1,388 couplings per cell, supercells of some thousands of spins): 5.5 min on 2 vCPUs (AMD EPYC).", "Together these used 14 vCPU-hours."]}}